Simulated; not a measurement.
{"formula": "YSi4B18C", "space_group": "C2/m", "property": "refractive index and optical absorption", "method": {"name": "r²SCAN by independent particles, moved to HSE06's gap, without excitons, local fields, phonons or spin–orbit coupling", "program": "dft", "known_error": "In our tests on 54 crystals with direct gaps over 1.2 eV, it missed the refractive index measured below the gap by 3% on average, while Abbe numbers were about a quarter too high, and absorption near the edge was often only half the measured."}, "notes": ["The onsets share the error of HSE06's gap. In our tests on 150 semiconductors to which it gave 1 to 4 eV, HSE06 missed the measured gap by 0.3 eV on average, and was up to about 1 eV too narrow in ionic ones.", "The remaining notes are on the crystal's structure and ground state.", "In an intermetallic compound, boride, carbide or silicide of a transition metal, the gap in r²SCAN can be too wide as well as too narrow."], "values": {"refractive_index_at_long_wavelengths": 3.02, "electronic_permittivity": 9.14, "refractive_index_at_589_nm": 3.31, "refractive_index_at_589_nm_by_polarisation": {"at 37° from c": 3.22, "along b": 3.33, "at 52° from a": 3.37}, "birefringence_at_long_wavelengths": 0.102, "birefringence_at_589_nm": 0.145, "abbe_number": null, "onset_of_direct_absorption_at_1_per_μm_eV": 2.51, "onset_above_band_gap_eV": 0.41, "onset_of_direct_absorption_at_10_per_μm_eV": 3.02, "direct_absorption_at_589_nm_per_μm": 0, "efficiency_of_an_ideal_solar_cell_0.5_μm_thick_by_direct_absorption_percent": 11.3}, "structure": {"cell": {"a": 12.274, "b": 10.001, "c": 7.886, "beta": 104.95}, "sites": [["Y", "4e", 0.25, 0.25, 0], ["Si", "4i", 0.0711, 0, 0.9276], ["Si", "4i", 0.2354, 0, 0.1615], ["Si", "8j", 0.0384, 0.193, 0.7551], ["B", "4i", 0.3763, 0, 0.0631], ["B", "4i", 0.4877, 0, 0.7697], ["B", "8j", 0.0342, 0.3564, 0.9127], ["B", "8j", 0.1091, 0.4105, 0.1274], ["B", "8j", 0.1185, 0.2044, 0.3947], ["B", "8j", 0.1423, 0.3704, 0.4879], ["B", "8j", 0.1577, 0.219, 0.6248], ["B", "8j", 0.1965, 0.3239, 0.3024], ["B", "8j", 0.2125, 0.0851, 0.5222], ["B", "8j", 0.2386, 0.1537, 0.3271], ["C", "4i", 0.4482, 0, 0.551]], "relaxed_in": "r²SCAN", "starting_structure": "a guess, made by putting other elements into another crystal's structure, and relaxing or resizing it with learned potentials"}, "ground_state": {"method": "r²SCAN", "program": "dft", "energy_above_hull_meV_per_atom": 2, "magnetic_order": "none"}, "notes_on_the_results": {"notes": ["Every transition is moved up by 0.48 eV, which makes the least direct gap 2.16 eV, as in HSE06. The band gap in HSE06 is 2.10 eV, and without phonons nothing is absorbed between the two.", "The transition across r²SCAN's least direct gap, at Γ, is forbidden or nearly so: its Kane energy 2|p|²/m is under 0.01 eV. The first transition at that point whose mean Kane energy is 1 eV or more lies 1.04 eV higher.", "Direct absorption that is under 1 per μm, but can still matter in a thick piece, begins at the least direct gap of 2.16 eV.", "The polarisations' onsets lie close together: their spread, from where one reaches 1 per μm to where all do, is 0.06 eV.", "Up to 9 eV, the mean ε₂, smoothed by 0.1 eV, has a peak of 12 at 5.5 eV.", "The mean index rises by 0.3603 from 656 to 486 nm, for an Abbe number of 6.4, which doesn't count, since the crystal absorbs at or near those wavelengths.", "Sunlight (AM1.5G) offers 12.6 mA/cm² above the band gap of 2.10 eV, of which a film 500 nm thick on a mirror, with no reflection at its front, absorbs 6.9 by direct transitions. With only the radiative loss of a perfect absorber with that gap, a film's efficiency would be 11.3%."]}, "run_times": {"this_property": ["HSE06 single point with band energies (48 atoms, 3×3×3 k-mesh, bands at 6 k-points): 38 s on 16 vCPUs (AMD EPYC).", "r²SCAN single point with independent-particle optics (48 atoms, 48 k-points, 12-point k-mesh for the optics, 210 bands, k·p interpolation between the k-points): 46 s on 16 vCPUs (AMD EPYC).", "r²SCAN single point with independent-particle optics (48 atoms, 48 k-points, 1 k-point for the optics, 72 empty bands): 19 s on 16 vCPUs (AMD EPYC).", "Together these used 27 vCPU-minutes."]}}